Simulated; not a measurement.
{"formula": "BaHfSe3", "space_group": "P-1", "property": "relaxed structure and formation energy", "method": {"name": "r²SCAN+rVV10", "program": "dft", "known_error": "On compounds with a large volume per atom in our tests, it missed measured formation enthalpies by 0.06 eV per atom and volumes by 1.7% on average. Its competing phases and elements may have used any of our builds. Put on one zero, their energies agreed within 0.13 meV per atom in nine of ten, but about one magnetic run in fifty ended in another state."}, "notes": ["A learned potential took the relaxation's first steps, and DFT finished it. No distortion of lower symmetry was looked for, except any that an order of spins or orbitals brings, so the crystal may be unstable against one.", "The values with spin–orbit coupling rest on a further run, with no atom moved. All the others leave it out.", "The hull is built from a list of measured and predicted phases of these elements, in the same method. Most of those were relaxed by a learned potential and then loosely by DFT, which in a few left the potential's cell as it was.", "In our tests the cohesive energies of 22 transition metals missed by 0.4 eV per atom on average, and a compound carries its elements' errors in proportion.", "A label such as Hf1 counts that element's sites, in the structure's order.", "The formation energy is relative to bcc Ba, hcp Hf and trigonal Se.", "Its two gaps alone don't show whether spin–orbit coupling has inverted the bands.", "With spin–orbit coupling a gap in r²SCAN+rVV10 is usually too narrow, unless the bands are inverted, so it needn't be nearer the real one than the gap without."], "caution": "Some of these results are doubtful; see the notes after them.", "values": {"formation_energy_eV_per_atom": -1.899, "energy_above_hull_meV_per_atom": 43, "cohesive_energy_eV_per_atom": 5.3, "band_gap_eV": 0.28, "gap_is_direct": true, "least_direct_gap_eV": 0.28, "density_g_per_cm3": 6.48, "volume_Å3_per_atom": 28.33, "magnetic_order": "none", "formation_energy_with_spin_orbit_eV_per_atom": -1.899, "band_gap_with_spin_orbit_eV": 0.13, "least_direct_gap_with_spin_orbit_eV": 0.13, "dimensions_of_bonding": 3, "is_polar": false, "nearest_neighbours_Å": {"Hf–Se": 2.66, "Ba–Se": 3.27}, "neighbours": {"Ba": "10 Se at 3.27 to 4.16 Å [2 more Se at 4.29 to 4.37 Å]", "Hf1": "6 Se at 2.66 Å and 2 Hf at 3.24 Å [HfSe₆ octahedron, angles 87 to 93°]", "Hf2": "6 Se (4 at 2.66 and 2 at 2.67 Å) and 2 Hf at 3.24 Å [HfSe₆ octahedron, angles 86 to 94°]", "Se1": "2 Hf at 2.66 Å (75° apart) and 3 Ba (1 at 3.38, 1 at 3.49 and 1 at 3.69 Å)", "Se2": "2 Hf at 2.66 and 2.67 Å (75° apart) and 4 Ba (3 at 3.43 to 3.70 and 1 at 4.16 Å)", "Se3": "2 Hf at 2.66 Å (75° apart) and 3 Ba (1 at 3.27, 1 at 3.47 and 1 at 3.77 Å)"}, "lowest_mixture_of_other_formulas": [{"formula": "Ba4HfSe6", "space_group": "R-3c", "share_of_atoms": 0.55, "formation_energy_eV_per_atom": -2.208, "structure_is_from": "our own calculations"}, {"formula": "HfSe2", "space_group": "P-3m1", "share_of_atoms": 0.45, "formation_energy_eV_per_atom": -1.545, "structure_is_from": "the Materials Project"}], "energy_above_that_mixture_meV_per_atom": 11}, "structure": {"cell": {"a": 6.475, "b": 7.171, "c": 7.162, "alpha": 60.03, "beta": 80.44, "gamma": 89.01}, "sites": [["Ba", "2i", 0.2334, 0.6599, 0.6715], ["Hf", "1a", 0, 0, 0], ["Hf", "1d", 0.5, 0, 0], ["Se", "2i", 0.2118, 0.148, 0.1935], ["Se", "2i", 0.2265, 0.6579, 0.1565], ["Se", "2i", 0.3099, 0.188, 0.6546]], "relaxed_in": "r²SCAN+rVV10", "before_relaxation": {"source": "a calculated one from the Alexandria database", "space_group": "P-1", "cell": {"a": 6.52, "b": 7.258, "c": 7.279, "alpha": 60.49, "beta": 80.69, "gamma": 89.74}, "sites": [["Ba", "2i", 0.2291, 0.6659, 0.6652], ["Hf", "1a", 0, 0, 0], ["Hf", "1d", 0.5, 0, 0], ["Se", "2i", 0.2139, 0.1351, 0.2033], ["Se", "2i", 0.2251, 0.6614, 0.1394], ["Se", "2i", 0.3099, 0.1983, 0.6591]]}}, "notes_on_the_results": {"notes": ["With a gap as narrow as this crystal's, r²SCAN+rVV10 can put the wrong valley lowest, as it does in Ge.", "Through its 10 Se, Ba shares faces with 2 Ba and 4 Hf, edges with 4 Ba and 2 Hf, and corners with 8 Ba and 4 Hf. Through its 6 Se, each Hf shares faces with 4 Ba and 2 Hf, edges with 2 Ba, and corners with 4 Ba.", "The crystal lies 43 meV per atom above another structure of this formula, one from our own calculations in space group Pnma. That structure has a formation energy of −1.942 eV per atom and 27.0 Å³ per atom, and is listed with 20 atoms in its primitive cell. On its own mesh of k-points, that structure's gap is 0.7 eV in r²SCAN+rVV10 (a full calculation, which looks between those k-points, may find it up to 1 eV narrower, or closed).", "No moments survive from a start with parallel spins.", "The band gap is direct, at Γ.", "In r²SCAN+rVV10, a gap as narrow as this crystal's is often half the real one, or less."]}, "run_times": {"relaxation_and_ground_state": ["The learned potential PET-MAD, first guess at the structure, which DFT may not use (10 atoms): 13 s on 4 vCPUs (AMD EPYC).", "r²SCAN+rVV10 single point, 4 runs (10 atoms): from 9 s (48 k-points, spin-polarised, light settings) to 17 s (192 k-points) on 16 vCPUs (AMD EPYC), summing to 52 s.", "r²SCAN+rVV10 single point, 2 runs (10 atoms, 48 k-points): 18 s (light settings) and 19 s on 4 vCPUs (AMD EPYC).", "r²SCAN+rVV10 relaxation, 2 runs (10 atoms, 64 k-points): 17 s (6 steps) and 19 s (5 steps) on 16 vCPUs (AMD EPYC).", "r²SCAN+rVV10 single point with band energies, 2 runs (10 atoms, 96 k-points): 9 s (bands at 7 k-points) and 23 s (bands at 258 k-points) on 16 vCPUs (AMD EPYC).", "r²SCAN+rVV10+SOC single point with band energies, 2 runs (10 atoms, 48 k-points): 21 s (bands at 12 k-points) and 27 s (with a search for the band edges over many further k-points) on 16 vCPUs (AMD EPYC).", "Together these used 48 vCPU-minutes."]}}